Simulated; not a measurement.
{"material": "amorphous SiO₂/largely crystalline HfO₂ with an oxide layer of 50% Sc and 50% Sr", "family": "dipole layers between amorphous silica and largely crystalline hafnia", "design": {"dopant": "Sr", "codopant": "Sc", "share": 50}, "added_cations_1e14_per_cm2": {"Sc": 3.63, "Sr": 3.63}, "method": "Learned potentials made this structure. NEP89 quenched the two films, and PET-MAD relaxed them, and then, with every mass set to 25 u, melted the middle of the stack at 5000 K, held it at 3200 K for 4.5 ps, cooled it to 1400 K in 9 ps and then to 100 K, and relaxed it. r²SCAN at 500 eV (PAW, Γ point, dipole correction) then relaxed it for up to 12 steps, towards 0.12 eV/Å. Atoms tagged 0 stayed where the potentials put them, and those tagged 2 moved as one body. The undoped stacks' and crystalline oxides' values were calculated beforehand in the DFT code, with the same PAW files. A threshold shift is the vacuum step of a blank, which is the same stack with a layer of HfO₂, less this stack's.", "check_against_measurements": "This method missed its check: for six elements, differences between mean shifts were 0.32 V off, where 0.25 was allowed and predicting no change gives 0.44. That supports a large change's direction, and not its size. The other quantities are unchecked. Measured with Sc alone, in other stacks: −0.05 V for a whole film of its oxide, with fixed charge taken out (Adachi et al., ECS Transactions 11(4), 157, 2007). Measured with Sr alone, in other stacks: the most negative of five caps of unknown dose (Kirsch et al., Applied Physics Letters, 2008), whose shifts were 0.25 to 0.6 V in size (Sivasubramani et al., VLSI Symposium 2007).", "limits": "There is no silicon channel, gate metal or fixed charge, and the layer was put at the interface by hand. The potentials have no explicit long-range electrostatics. PET-MAD's energies favour large dipoles more than r²SCAN's do, so it probably exaggerates differences between layers. The slab's free faces can set its gap. The melt's height is fixed by an assumed volume for each oxide, which the added thickness mostly repeats.", "note": "This is one small glass. Its step scatters from glass to glass by 0.6 to 1.2 V, depending on the layer, so only the mean of many is a prediction. A state's shares are as the DFT code divides it among the atoms, and another division would give other shares.", "zero_of_the_shifts": "The blank only adds HfO₂ to HfO₂, which should shift nothing, yet its vacuum step lies 0.26 ± 0.05 V from that of the stack with no layer, for an unknown cause. So the zero of these shifts is unsure by about that much, and those from the blank were mostly more negative than the measured ones.", "threshold_shift_of_all_cells_V": {"mean": -0.715, "standard_error": 0.079, "cells": 128, "mean_from_the_stack_with_no_layer": -0.45}, "r2SCAN": {"vacuum_step_hafnia_less_silica_eV": -0.133, "slab_gap_eV": 3.685, "highest_filled_state_shares": {"O": 0.95, "Si": 0.0, "Hf": 0.05, "Sc": 0.0, "Sr": 0.0}, "lowest_empty_state_shares": {"O": 0.62, "Si": 0.29, "Hf": 0.01, "Sc": 0.05, "Sr": 0.04}, "threshold_shift_V": -2.253, "largest_force_left_eV_per_angstrom": 0.067, "dopants": {"Sc": {"effective_coordination_number": 4.44, "oxygen_bond_angstrom": 2.058, "share_of_its_oxygens_on_Si": 0.5, "share_of_its_oxygens_on_Hf": 0.5}, "Sr": {"effective_coordination_number": 5.25, "oxygen_bond_angstrom": 2.535, "share_of_its_oxygens_on_Si": 0.48, "share_of_its_oxygens_on_Hf": 0.67}}, "Si_O_Si_bridges": 42, "oxygens_on_one_Si": 12, "O_O_bonds": 0}, "structure_from_the_learned_potentials": {"cell_angstrom": [10.5, 10.5, 29.0], "elements": "O Si Si Si O O O Si O O O Si Si O Si O Si Si Si O Si O O Si O O O Si Si O O O O O Si O O Si O O Si O O O O Si O O Si O O O O Si O Si O O O Si Si O O Si O O O O O O O O Hf O O Hf O O O O Hf O O Hf Hf O Hf O O O Hf O Hf O O O O O Hf O Hf O O O Hf O O Hf O O Hf Hf O O Hf O O O O Hf Hf O O O O Hf O Hf O O Hf O O O Hf O O O Hf O Hf O O Hf Sc O O O O Sr O O O Sc O Sr Sr O O Sc Sc Sr", "tags": "111000111110010001101110010110011100010110000011001010110000011100100001212122111212211222111112212121112212111121222211221111222212112222221121111111111111111111", "positions_angstrom": [[3.329, 3.881, 12.344], [4.183, 4.72, 11.271], [6.708, 6.958, 9.137], [1.159, 3.825, 5.987], [6.919, 7.622, 6.002], [6.469, 1.469, 6.224], [10.208, 4.455, 10.01], [7.158, 4.184, 10.706], [8.995, 8.002, 10.852], [7.598, 10.459, 10.885], [4.1, 8.984, 11.332], [8.874, 3.632, 6.312], [10.361, 4.846, 8.487], [5.647, 7.527, 13.101], [3.841, 4.795, 5.79], [1.033, 4.197, 7.573], [7.846, 0.888, 6.901], [6.894, 1.003, 9.887], [3.902, 10.153, 10.18], [4.77, 3.497, 5.391], [8.338, 3.88, 13.505], [10.227, 0.006, 10.786], [0.345, 10.295, 14.227], [8.081, 8.376, 6.886], [1.217, 0.791, 8.223], [8.313, 4.381, 11.883], [1.856, 8.238, 7.404], [9.48, 9.396, 14.366], [0.783, 10.35, 9.53], [8.982, 2.022, 6.605], [10.392, 9.069, 8.856], [6.757, 3.854, 13.896], [6.031, 7.616, 10.419], [9.048, 5.145, 14.223], [2.26, 1.358, 7.121], [3.602, 4.779, 7.39], [3.718, 9.927, 8.614], [8.901, 9.557, 11.275], [2.317, 4.683, 5.198], [7.139, 2.623, 10.198], [5.8, 3.654, 15.217], [7.567, 8.204, 8.446], [1.594, 2.268, 5.972], [10.159, 4.002, 5.36], [4.715, 6.122, 5.469], [6.066, 3.047, 6.274], [5.771, 4.493, 11.451], [5.242, 0.665, 10.128], [0.318, 7.854, 7.88], [0.245, 6.421, 8.653], [2.216, 10.347, 10.471], [8.157, 9.908, 6.345], [1.439, 4.168, 14.199], [4.162, 3.597, 8.332], [8.826, 9.53, 12.883], [5.005, 7.581, 11.67], [7.372, 3.883, 5.75], [3.384, 2.216, 7.933], [7.768, 0.681, 8.487], [3.17, 9.232, 7.238], [5.41, 7.195, 6.479], [3.874, 4.043, 9.832], [7.43, 5.53, 9.714], [2.837, 3.426, 13.819], [5.585, 6.609, 7.994], [2.811, 0.039, 6.344], [2.391, 1.879, 14.093], [9.612, 7.793, 6.759], [8.996, 4.578, 7.635], [4.389, 8.449, 6.547], [5.712, 3.369, 7.846], [3.932, 6.331, 11.37], [4.241, 0.149, 23.373], [7.415, 0.64, 17.911], [5.713, 0.15, 21.988], [0.888, 8.978, 18.281], [2.948, 8.907, 23.746], [8.234, 7.149, 21.794], [10.229, 1.7, 16.394], [9.978, 7.481, 18.499], [0.476, 1.947, 18.462], [8.237, 3.65, 21.795], [1.953, 0.457, 18.11], [4.241, 3.65, 23.376], [6.825, 5.403, 22.28], [7.481, 8.932, 19.979], [0.553, 5.384, 18.486], [5.708, 7.151, 21.986], [0.142, 1.899, 23.796], [0.142, 8.901, 23.799], [3.338, 0.241, 19.628], [9.868, 3.74, 18.156], [8.451, 3.719, 19.677], [4.426, 6.912, 17.401], [4.365, 8.877, 19.688], [2.988, 0.151, 21.788], [5.389, 8.899, 23.801], [1.975, 7.04, 18.367], [9.493, 3.65, 23.376], [4.362, 1.96, 20.017], [1.575, 5.404, 22.274], [4.521, 3.552, 17.972], [2.28, 7.024, 14.415], [1.808, 8.992, 20.082], [1.578, 1.902, 22.273], [0.457, 7.153, 21.983], [7.185, 6.845, 17.923], [6.828, 1.9, 22.281], [7.118, 3.673, 18.198], [7.074, 1.896, 20.181], [2.652, 7.062, 16.386], [8.312, 7.036, 19.589], [5.713, 3.651, 21.989], [7.031, 5.414, 20.106], [1.577, 8.902, 22.272], [0.462, 0.152, 21.983], [0.14, 5.401, 23.799], [5.386, 5.401, 23.802], [4.619, 0.46, 17.981], [3.213, 3.626, 19.637], [9.491, 7.151, 23.376], [8.239, 0.144, 21.796], [1.818, 5.279, 20.135], [1.858, 3.528, 18.097], [9.973, 10.371, 18.58], [8.367, 0.315, 19.694], [2.986, 3.652, 21.792], [9.496, 0.148, 23.375], [8.2, 5.403, 23.75], [8.202, 1.902, 23.751], [0.469, 6.025, 14.374], [2.946, 5.406, 23.745], [1.958, 8.846, 16.563], [9.577, 5.438, 19.926], [6.827, 8.9, 22.279], [2.982, 7.16, 21.79], [0.461, 3.653, 21.984], [2.95, 1.903, 23.745], [4.238, 7.152, 23.374], [5.39, 1.9, 23.802], [3.384, 7.166, 19.753], [4.178, 3.603, 14.797], [8.2, 8.9, 23.752], [5.814, 5.281, 18.137], [0.355, 1.794, 14.525], [6.226, 2.24, 15.907], [0.948, 5.862, 16.421], [9.773, 7.818, 14.667], [4.401, 5.444, 19.694], [7.234, 6.807, 14.778], [6.016, 5.024, 16.04], [9.58, 1.976, 19.927], [1.807, 1.941, 20.154], [9.707, 6.135, 11.038], [0.49, 6.531, 12.391], [3.353, 1.746, 16.456], [1.801, 8.724, 12.779], [8.367, 9.991, 15.4], [9.052, 2.485, 13.873], [8.155, 1.289, 16.185], [5.83, 2.033, 18.515], [5.935, 8.978, 17.874]]}, "structure_after_r2SCAN": {"cell_angstrom": [10.5, 10.5, 29.0], "elements": "O Si Si Si O O O Si O O O Si Si O Si O Si Si Si O Si O O Si O O O Si Si O O O O O Si O O Si O O Si O O O O Si O O Si O O O O Si O Si O O O Si Si O O Si O O O O O O O O Hf O O Hf O O O O Hf O O Hf Hf O Hf O O O Hf O Hf O O O O O Hf O Hf O O O Hf O O Hf O O Hf Hf O O Hf O O O O Hf Hf O O O O Hf O Hf O O Hf O O O Hf O O O Hf O Hf O O Hf Sc O O O O Sr O O O Sc O Sr Sr O O Sc Sc Sr", "tags": "111000111110010001101110010110011100010110000011001010110000011100100001212122111212211222111112212121112212111121222211221111222212112222221121111111111111111111", "positions_angstrom": [[3.304, 4.074, 12.283], [4.223, 4.829, 11.215], [6.697, 6.988, 9.139], [1.159, 3.825, 5.987], [6.919, 7.622, 6.002], [6.469, 1.469, 6.224], [10.22, 4.504, 10.023], [7.197, 4.254, 10.677], [8.935, 8.085, 10.906], [7.563, 10.534, 10.884], [4.114, 9.106, 11.314], [8.874, 3.632, 6.312], [10.361, 4.846, 8.487], [5.676, 7.733, 13.068], [3.841, 4.795, 5.79], [1.033, 4.197, 7.573], [7.846, 0.888, 6.901], [6.896, 1.078, 9.871], [3.91, 10.244, 10.156], [4.77, 3.497, 5.391], [8.345, 4.343, 13.503], [10.214, 0.05, 10.762], [0.308, 10.859, 14.081], [8.081, 8.376, 6.886], [1.217, 0.791, 8.223], [8.346, 4.523, 11.836], [1.856, 8.238, 7.404], [9.533, 9.875, 14.35], [0.772, 10.371, 9.523], [8.982, 2.022, 6.605], [10.392, 9.069, 8.856], [6.779, 4.463, 13.872], [6.04, 7.706, 10.391], [9.137, 5.667, 14.002], [2.26, 1.358, 7.121], [3.602, 4.779, 7.39], [3.718, 9.927, 8.614], [8.866, 9.646, 11.293], [2.317, 4.683, 5.198], [7.198, 2.686, 10.171], [5.826, 4.285, 15.195], [7.567, 8.204, 8.446], [1.594, 2.268, 5.972], [10.159, 4.002, 5.36], [4.715, 6.122, 5.469], [6.066, 3.047, 6.274], [5.791, 4.515, 11.401], [5.231, 0.777, 10.076], [0.318, 7.854, 7.88], [0.245, 6.421, 8.653], [2.218, 10.447, 10.451], [8.157, 9.908, 6.345], [1.459, 4.58, 14.156], [4.162, 3.597, 8.332], [8.804, 9.746, 12.894], [5.019, 7.708, 11.65], [7.372, 3.883, 5.75], [3.384, 2.216, 7.933], [7.768, 0.681, 8.487], [3.17, 9.232, 7.238], [5.41, 7.195, 6.479], [3.878, 4.085, 9.813], [7.419, 5.572, 9.663], [2.88, 3.85, 13.818], [5.585, 6.609, 7.994], [2.811, 0.039, 6.344], [2.481, 2.317, 14.18], [9.612, 7.793, 6.759], [8.996, 4.578, 7.635], [4.389, 8.449, 6.547], [5.712, 3.369, 7.846], [4.002, 6.434, 11.308], [4.377, 0.881, 23.277], [7.556, 1.344, 17.817], [5.85, 0.882, 21.892], [1.033, 9.677, 18.161], [3.085, 9.638, 23.649], [8.37, 7.88, 21.698], [10.316, 2.266, 16.356], [10.111, 8.186, 18.385], [0.598, 2.632, 18.418], [8.373, 4.381, 21.699], [2.087, 1.118, 18.032], [4.377, 4.381, 23.28], [6.962, 6.134, 22.183], [7.611, 9.644, 19.869], [0.673, 6.083, 18.411], [5.845, 7.882, 21.89], [0.278, 2.631, 23.7], [0.278, 9.632, 23.702], [3.484, 0.936, 19.554], [10.001, 4.424, 18.07], [8.572, 4.428, 19.578], [4.56, 7.631, 17.265], [4.51, 9.576, 19.597], [3.124, 0.882, 21.691], [5.525, 9.63, 23.705], [2.105, 7.74, 18.239], [9.629, 4.381, 23.28], [4.487, 2.677, 19.916], [1.711, 6.136, 22.178], [4.644, 4.272, 17.894], [2.374, 7.506, 14.311], [1.952, 9.672, 19.972], [1.715, 2.633, 22.176], [0.593, 7.885, 21.887], [7.327, 7.538, 17.792], [6.965, 2.631, 22.185], [7.242, 4.4, 18.097], [7.204, 2.623, 20.077], [2.774, 7.713, 16.287], [8.439, 7.756, 19.476], [5.849, 4.382, 21.893], [7.156, 6.146, 20.0], [1.714, 9.634, 22.175], [0.598, 0.883, 21.886], [0.276, 6.133, 23.702], [5.523, 6.133, 23.706], [4.764, 1.147, 17.922], [3.345, 4.345, 19.552], [9.627, 7.882, 23.279], [8.375, 0.875, 21.699], [1.946, 6.01, 20.036], [1.988, 4.204, 18.016], [10.124, 11.046, 18.567], [8.491, 1.026, 19.609], [3.122, 4.384, 21.695], [9.632, 0.879, 23.279], [8.336, 6.134, 23.653], [8.338, 2.634, 23.654], [0.594, 6.505, 14.337], [3.082, 6.138, 23.649], [2.051, 9.493, 16.385], [9.694, 6.153, 19.82], [6.963, 9.632, 22.183], [3.118, 7.891, 21.693], [0.597, 4.384, 21.887], [3.086, 2.635, 23.648], [4.374, 7.884, 23.278], [5.526, 2.631, 23.705], [3.492, 7.896, 19.668], [4.211, 4.207, 14.738], [8.336, 9.631, 23.656], [5.929, 5.998, 18.068], [0.431, 2.332, 14.518], [6.264, 2.884, 15.893], [1.079, 6.454, 16.338], [9.972, 8.331, 14.668], [4.518, 6.179, 19.601], [7.35, 7.361, 14.752], [6.06, 5.672, 15.971], [9.702, 2.688, 19.854], [1.936, 2.646, 20.062], [9.807, 6.271, 11.082], [0.616, 6.895, 12.3], [3.462, 2.427, 16.475], [1.758, 9.222, 12.779], [8.433, 10.507, 15.367], [8.992, 2.974, 14.056], [8.25, 1.896, 16.055], [5.97, 2.746, 18.413], [6.074, 9.682, 17.753]]}, "run_times": ["melt and quench of 2 cells with the learned potential PET-MAD, 64 runs (162 atoms): 1,805 to 4,701 s each on 4 vCPUs (AMD EPYC, Intel Xeon).", "r²SCAN relaxation, 128 runs (162 atoms): 118 to 1,779 s each on 16 vCPUs (AMD EPYC, Intel Xeon).", "HSE06 single point, 4 runs (162 atoms): 430 to 992 s each on 16 vCPUs (AMD EPYC, Intel Xeon)."]}